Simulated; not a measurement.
{"material": "amorphous Ge₁₃Se₈₇", "nominal_atomic_percent": {"Ge": 13.0, "Se": 87.0}, "how_its_cells_were_made": "A learned potential (a NEP) cooled 6 melts of about 100 atoms (starting temperature 1200 K) at 0.7 K/ps, under 0.3 GPa, and another, PET-MAD, annealed them. VASP, in r²SCAN+rVV10 without spin, then relaxed each glass's atoms and volume at 0 K. The melts were cooled under a load, which was chosen to bring six trial glasses near their measured densities. So fast a quench leaves more disorder than a real glass has, and the composition may really crystallise or unmix.", "cell": "Number 5 of 6. One cell's values scatter about the glass's.", "atoms_in_the_cell": {"Ge": 13, "Se": 87}, "structure": {"method": "A learned potential's quench, last relaxed in r²SCAN+rVV10 by our DFT code.", "cubic_cell_side_angstrom": 14.51, "positions_angstrom": {"Ge": [[11.93, 1.76, 5.08], [4.25, 5.45, 8.31], [7.12, 4.1, 10.09], [11.05, 10.66, 14.34], [0.85, 1.89, 5.72], [10.06, 2.97, 10.09], [3.55, 0.17, 4.33], [11.03, 13.68, 10.06], [13.55, 4.1, 9.88], [8.32, 7.1, 4.37], [1.58, 11.31, 3.59], [8.47, 11.05, 9.9], [13.65, 11.6, 12.03]], "Se": [[10.37, 7.81, 5.36], [9.02, 2.79, 1.78], [9.0, 4.61, 11.45], [1.27, 10.71, 11.4], [14.23, 12.31, 6.34], [14.37, 7.12, 14.28], [13.88, 3.86, 13.86], [12.59, 10.65, 5.9], [9.81, 2.19, 6.07], [11.48, 9.23, 1.69], [3.85, 3.79, 6.65], [4.98, 5.27, 3.52], [5.52, 3.05, 3.01], [2.45, 0.29, 6.42], [8.41, 0.95, 13.11], [6.05, 13.71, 8.4], [3.58, 5.27, 10.58], [5.82, 14.07, 4.72], [13.94, 12.69, 14.12], [3.46, 7.64, 7.77], [8.01, 4.63, 0.68], [3.17, 13.3, 10.68], [0.13, 1.62, 3.42], [1.9, 7.77, 13.35], [7.19, 10.2, 4.57], [13.76, 9.5, 9.2], [9.17, 8.76, 9.94], [0.36, 5.93, 9.18], [10.2, 1.83, 0.08], [13.8, 9.58, 1.62], [12.12, 9.81, 12.4], [8.94, 11.76, 7.62], [2.4, 9.28, 2.55], [13.79, 11.51, 3.05], [9.89, 4.52, 6.14], [1.61, 4.17, 5.97], [6.62, 5.59, 8.32], [6.21, 11.4, 10.67], [0.75, 0.62, 12.64], [5.14, 3.68, 11.36], [2.26, 4.86, 1.19], [10.08, 13.81, 7.87], [0.52, 2.29, 9.52], [8.69, 12.78, 0.87], [7.02, 7.02, 12.49], [0.42, 8.21, 5.83], [13.48, 6.3, 5.88], [5.25, 11.16, 3.62], [13.5, 7.51, 10.34], [8.09, 7.98, 2.16], [13.05, 3.36, 3.71], [6.48, 1.79, 13.95], [4.44, 10.1, 1.7], [5.61, 12.8, 13.84], [2.55, 13.29, 2.65], [11.77, 10.07, 8.05], [12.06, 6.74, 4.06], [13.39, 1.37, 6.95], [5.31, 8.6, 12.76], [13.3, 12.94, 10.11], [9.15, 12.05, 3.14], [5.57, 0.03, 0.83], [1.72, 2.41, 11.55], [3.46, 13.61, 12.97], [11.44, 1.3, 11.08], [6.41, 0.75, 6.66], [12.51, 4.49, 12.01], [2.63, 7.48, 5.57], [11.59, 12.97, 0.11], [9.37, 14.16, 4.02], [8.06, 2.1, 9.17], [6.72, 8.18, 5.77], [11.5, 4.29, 8.69], [9.01, 8.25, 12.23], [8.64, 10.74, 14.22], [9.5, 12.52, 11.41], [0.55, 6.28, 1.91], [1.74, 11.13, 5.97], [8.09, 4.77, 4.56], [4.58, 0.48, 9.79], [11.75, 14.39, 3.67], [5.04, 9.39, 10.57], [4.25, 6.07, 1.43], [3.33, 2.15, 3.0], [9.49, 6.43, 1.08], [2.12, 10.11, 13.5], [13.63, 1.62, 14.21]]}}, "density": {"method": "The volume that VASP's r²SCAN+rVV10 gave after the learned potential's quench.", "known_error": "It was about 4% under the measured density in 32 chalcogenide glasses and films.", "g_per_cm3": 4.25}, "thermal_conductivity": {"method": "Calculated by the harmonic theory of Allen and Feldman, in r²SCAN+rVV10 without spin, by our plane-wave PAW DFT code. That relaxed the cell's atoms again at its volume, to 0.003 eV/Å, and found its force constants by perturbation theory, at 300 eV and Γ. They were interpolated to 4×4×4 wavevectors, with the long-ranged forces of the Born charges. A mode's diffusivity sums its couplings to the others by the heat flux, and we gave that sum's delta function a Gaussian's standard deviation of 0.36 meV, which is four spacings of the lower half of the modes. The modes have Bose–Einstein statistics, and the structure is frozen at every temperature. Anharmonicity, the long free paths of sound waves, any electrons' heat and a film's interfaces are left out.", "known_error": "It usually reads low, and it failed its check on changes. For about 35 chalcogenide glasses and films at room temperature, it gave a median of about 0.75 of the measured value, and 0.6 to 1.15 for eight in ten. Most bulk selenides read about 0.7, as did Ge₂Sb₂Te₅, the best-measured film, while one laboratory's films and two Te-rich glasses mostly read high. It followed the changes among bulk Ge–Ga–Se glasses, but among like tellurides it did worse than assuming none. Other temperatures are unchecked, and many such glasses soften or crystallise below 600 K.", "at_300_k_w_per_m_k": 0.137, "along_x_y_and_z_at_300_k_w_per_m_k": [0.15, 0.148, 0.112], "by_temperature_w_per_m_k": {"100 K": 0.125, "150 K": 0.131, "200 K": 0.134, "250 K": 0.136, "300 K": 0.137, "400 K": 0.138, "500 K": 0.138, "600 K": 0.138}}, "dielectric_response": {"method": "Perturbation theory in r²SCAN+rVV10 by our DFT code, on one shifted k-point, with the ions' part from the harmonic modes at Γ. One soft mode can dominate that part in a cell.", "known_error": "These weren't checked against measurements, and defect levels in a quenched cell's gap can inflate them. In 99 chalcogenide cells the electronic constant was a median 6% above that of a method in VASP, and the static one 9%.", "electronic_dielectric_constant": 7.08, "static_dielectric_constant": 8.8, "mean_born_charges_e": {"Ge": 2.42, "Se": -0.36}}, "run_times": ["r²SCAN+rVV10 relaxation, perturbation theory with a field and Allen–Feldman sums in our DFT code (100 atoms): 1,194 s on 16 vCPUs (AMD EPYC)."]}